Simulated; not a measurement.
{"formula": "CrPd6Pt", "space_group": "P4/mmm", "property": "relaxed structure and formation energy", "method": {"name": "r²SCAN", "program": "dft", "known_error": "On magnetic metals in our tests, it missed measured formation enthalpies by 0.08 eV per atom and volumes by 2% on average. Its competing phases and elements may have used any of our builds. Put on one zero, their energies agreed within 0.13 meV per atom in nine of ten, but about one magnetic run in fifty ended in another state."}, "notes": ["A learned potential took the relaxation's first steps, and DFT finished it. No distortion of lower symmetry was looked for, except any that an order of spins or orbitals brings, so the crystal may be unstable against one.", "The values with spin–orbit coupling rest on a further run, with no atom moved and the spins started along c. All the others leave it out.", "The hull is built from a list of measured and predicted phases of these elements, in the same method. Most of those were relaxed by a learned potential and then loosely by DFT, which in a few left the potential's cell as it was.", "In our tests the cohesive energies of 22 transition metals missed by 0.4 eV per atom on average, and a compound carries its elements' errors in proportion.", "The states at the Fermi level are averaged over about 0.1 eV.", "A label such as Pd1 counts that element's sites, in the structure's order.", "The formation energy is relative to antiferromagnetic bcc Cr, fcc Pd (ferromagnetic in r²SCAN, unlike the real metal; the moments lower that metal by about 10 meV per Pd atom) and fcc Pt.", "Our list of phases has no other structure of this formula, so none was compared.", "r²SCAN puts the magnetic metals Cr, Fe and Co too low in energy beside many of their compounds, so one that has been made can seem unstable, most of all where that element is among its competing phases. In our tests, the formation energies of CoSb, Co₂P, Zr₂Co, HfCo₂, FeGe, FeSi and Cr₃Si lay about 0.1 to 0.2 eV per atom above measured ones, but those of Pt's alloys with Cr or Fe (CrPt₃, FePt, FePt₃ and Fe₃Pt) lay about as far below.", "r²SCAN can give a metal moments that are too large, or that the real one lacks, and can choose the wrong order."], "values": {"formation_energy_eV_per_atom": -0.085, "energy_above_hull_meV_per_atom": 36, "cohesive_energy_eV_per_atom": 4.31, "band_gap_eV": 0.0, "states_at_fermi_level_per_eV_per_atom": 1.46, "unenhanced_sommerfeld_coefficient_mJ_per_K2_per_mol_of_atoms": 3.43, "density_g_per_cm3": 12.38, "volume_Å3_per_atom": 14.84, "magnetic_order": "antiferromagnetic", "kind_of_order_is_decided_in_this_method": true, "net_moment_μB_per_formula_unit": 0.0, "formation_energy_with_spin_orbit_eV_per_atom": -0.086, "band_gap_with_spin_orbit_eV": 0.0, "states_at_fermi_level_with_spin_orbit_per_eV_per_atom": 1.46, "dimensions_of_bonding": 3, "is_polar": false, "nearest_neighbours_Å": {"Pd–Pd": 2.71, "Cr–Pd": 2.74, "Pd–Pt": 2.74}, "neighbours": {"Cr": "12 Pd (4 at 2.74 and 8 at 2.75 Å) [cuboctahedron]", "Pd1": "2 Cr at 2.74 Å, 2 Pt at 2.74 Å and 8 Pd at 2.77 Å [cuboctahedron]", "Pd2": "8 Pd (2 at 2.71 and 6 at 2.77 Å), 2 Cr at 2.75 Å and 2 Pt at 2.78 Å [cuboctahedron]", "Pt": "12 Pd (4 at 2.74 and 8 at 2.78 Å) [cuboctahedron]"}, "shortest_distances_of_other_pairs_Å": {"Cr–Pt": 3.88, "Cr–Cr": 3.94, "Pt–Pt": 3.94}, "lowest_mixture_of_other_formulas": [{"formula": "CrPd8", "space_group": "I4/mmm", "share_of_atoms": 0.562, "formation_energy_eV_per_atom": -0.078, "structure_is_from": "OQMD"}, {"formula": "Pd", "share_of_atoms": 0.25}, {"formula": "CrPt2", "space_group": "I4/mmm", "share_of_atoms": 0.188, "formation_energy_eV_per_atom": -0.413, "structure_is_from": "our own calculations"}], "energy_above_that_mixture_meV_per_atom": 36}, "structure": {"cell": {"a": 5.488, "c": 3.942}, "sites": [["Cr", "1a", 0, 0, 0], ["Pd", "2f", 0, 0.5, 0], ["Pd", "4k", 0.2473, 0.2473, 0.5], ["Pt", "1c", 0.5, 0.5, 0]], "relaxed_in": "r²SCAN", "before_relaxation": {"source": "a calculated one from the Alexandria database", "space_group": "P4/mmm", "cell": {"a": 5.56, "c": 3.933}, "sites": [["Cr", "1a", 0, 0, 0], ["Pd", "2f", 0, 0.5, 0], ["Pd", "4k", 0.2467, 0.2467, 0.5], ["Pt", "1c", 0.5, 0.5, 0]]}}, "run_times": {"relaxation_and_ground_state": ["The learned potential PET-OMat, first guess at the structure, which DFT may not use (8 atoms): 18 s on 4 vCPUs (Intel Xeon).", "r²SCAN single point, 8 runs (spin-polarised): from 12 s (8 atoms, 72 k-points) to 34 s (16 atoms, 192 k-points, light settings) on 4 vCPUs (Intel Xeon), summing to 2.8 min.", "r²SCAN single point, 3 runs (16 atoms, spin-polarised): from 12 s (160 k-points, light settings) to 23 s (392 k-points) on 16 vCPUs (Intel Xeon), summing to 57 s.", "r²SCAN relaxation, 2 runs (spin-polarised, 5 steps): 12 s (8 atoms, 300 k-points) and 23 s (16 atoms, 150 k-points) on 16 vCPUs (Intel Xeon).", "r²SCAN single point with band energies (16 atoms, 392 k-points, bands at 100 k-points, spin-polarised): 59 s on 16 vCPUs (Intel Xeon).", "r²SCAN single point with density of states (16 atoms, 72 k-points, 576-point k-mesh for the density of states, spin-polarised): 23 s on 16 vCPUs (Intel Xeon).", "r²SCAN+SOC single point with density of states (16 atoms, 72 k-points, 576-point k-mesh for the density of states): 81 s on 16 vCPUs (Intel Xeon).", "Together these used 80 vCPU-minutes."]}}